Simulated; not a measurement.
{"formula": "Cs2PdAt6", "space_group": "Fm-3m", "property": "optical response and colour of a metal", "method": {"name": "r²SCAN+rVV10", "program": "dft", "known_error": "In our tests on 21 metals, its reflectance near 633 nm missed the measured one by 4 percentage points in the median, but by 19 to 28 in copper, TiN and AuAl₂, and in an earlier test by 38 in VN."}, "notes": ["The spectrum is that of independent particles, without local fields or spin–orbit coupling. The free electrons' damping isn't calculated, but taken as 0.1 eV. The transitions between bands are smeared by 0.1 eV, and their lifetimes, which would smooth peaks and dips, are left out.", "A reflectance is a flat surface's at normal incidence, and the colour is that of its mirror reflection in daylight. They and ε are means over polarisations. The film is free-standing and has that mean ε, and the sunlight is AM1.5G. The sphere is far smaller than the wavelength, and a value for a range is a mean over photon energy. The dip is the lowest clear local minimum from 390 to 750 nm, and its place is only rough.", "The lowest plasmon is taken as the first energy at which ε₁ rises through zero with an ε₂ under 2, or under 5 if that zero is sharp. The strongest peak of energy loss can lie far higher.", "The remaining notes are on the crystal's structure and ground state.", "Nearly all the compounds of At from which the hull is built are copies of like elements' compounds, so a missing competing phase is likelier than usual.", "Spin–orbit coupling, left out unless a result names it, is strong in At. In our r²SCAN tests it raised four astatides' formation energies by 0.2 eV per At atom, lowered KAtF₄'s by as much, and narrowed the astatides' gaps by up to 0.9 eV."], "structure": {"cell": {"a": 11.502}, "sites": [["Cs", "8c", 0.25, 0.25, 0.25], ["Pd", "4a", 0, 0, 0], ["At", "24e", 0.2442, 0, 0]], "relaxed_in": "r²SCAN+rVV10", "starting_structure": "a guess, made by putting other elements into another crystal's structure, with its cell estimated from like compounds, by learned potentials and a fit to DFT's volumes"}, "values": {"unscreened_plasma_energy_of_free_electrons_eV": 1.49, "lowest_plasmon_eV": 1.98, "interband_onset_eV": null, "width_of_clear_window_above_plasmon_eV": 0.0, "reflectance_percent": {"450 nm": 19, "550 nm": 5, "633 nm": 22, "650 nm": 29}, "permittivity_at_633_nm": {"ε1": -0.2, "ε2": 1.9}, "dip_in_reflectance": {"wavelength_nm": 560, "reflectance_percent": 5}, "interband_ε2": {"0.5 eV": 2.3, "0.75 eV": 8.5, "1 eV": 14, "1.25 eV": 17, "1.5 eV": 9.8, "2 eV": 1.7, "3 eV": 3.0, "5 eV": 0.98}, "plasmonic_quality_−ε1/ε2_at_633_nm": 0.1, "colour_CIELAB": {"L*": 37, "a*": 26, "b*": -20, "C*": 33}, "sunlight_absorbed_by_an_opaque_piece_percent": 68, "daylight_through_a_10_nm_film_percent": 86, "absorption_of_a_small_sphere_in_water_um2_per_um3": {"400 to 700 nm": 17, "700 to 1350 nm": 15}, "mean_interband_ε2_from_800_to_2500_nm": 11}, "ground_state": {"method": "r²SCAN+rVV10", "program": "dft", "energy_above_hull_meV_per_atom": 0, "magnetic_order": "none"}, "notes_on_the_results": {"notes": ["The mean ε₁ first rises through zero at 0.38 eV, but with an ε₂ of 4.6 that is too damped to count as a plasmon. With such a loss a zero counts only if its width is under a fifth of its energy, and this one's width is 0.10 eV, which depends on the assumed damping. The lowest zero that is sharp, or has little loss, is the plasmon at 1.98 eV.", "Up to 8 eV, the mean ε₂ of the transitions between bands has local peaks of 17 at 1.2 eV, 3.6 at 2.8 eV and 7.3 at 6.1 eV. It is already over 1 at 0.3 eV, the lowest energy that is looked at, so no onset is given. But it falls under 1 higher up. Counting only energies below 5 eV, it stays there longest from 4.28 eV, and that stretch ends at 5.01 eV. It is over 1 at the plasmon, so no clear window, in which it would stay under 1, opens there.", "Between 0.5 and 5 eV, a small sphere of it in water absorbs with its most prominent peak at 1.79 eV, where its cross-section for each volume is 47 μm² per μm³ and ε is −1.9 + 3.2i. The sphere's plasmon needs ε₁ near −3.5 and a small ε₂."]}, "run_times": {"this_property": ["r²SCAN+rVV10 single point with independent-particle optics (9 atoms, 6×6×6 k-mesh, 104 empty bands, k·p interpolation between the k-points): 27 min on 4 vCPUs (Intel Xeon)."]}}